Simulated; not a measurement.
{"formula": "BaGeRuO5", "space_group": "C2/c", "property": "magnetic ordering temperature, exchange couplings and magnons", "method": {"name": "r²SCAN linear response, with a classical Monte Carlo", "program": "The DFT code and UppASD 6.0.2", "known_error": "On insulators it came within a fifth of the measured ordering temperature for 10 of 16 in our first test, but within a quarter for only 3 of 11 in a second, where it gave 0.5 to 5 times the measured one."}, "notes": ["The spins are turned slightly, with all the electrons free to relax, and the energy is mapped on E = −Σ J e·e over pairs of unit vectors, so a positive J favours parallel spins.", "The response is on a k-mesh of 90 points, with 332 empty bands and a smearing of 0.05 eV.", "The Curie–Weiss temperature is much rougher than an ordering temperature, and can have the wrong sign where couplings compete.", "A coupling's neighbours are the number of such pairs that an atom of its first site has, on average.", "With the same couplings, quantum spins S would have mean-field and Curie–Weiss temperatures (S + 1)/S times as large as these classical ones.", "The remaining notes are on the crystal's structure and ground state.", "r²SCAN can choose the wrong magnetic order, or give one to a crystal that really has none."], "caution": "Some of these results are doubtful; see the notes after them.", "structure": {"cell": {"a": 6.975, "b": 9.457, "c": 7.263, "beta": 113.86}, "sites": [["Ba", "4e", 0, 0.34, 0.25], ["Ge", "4e", 0, 0.6963, 0.25], ["Ru", "4a", 0, 0, 0], ["O", "4e", 0, 0.0458, 0.25], ["O", "8f", 0.0963, 0.2016, 0.6036], ["O", "8f", 0.1939, 0.4188, 0.916]], "relaxed_in": "r²SCAN", "starting_structure": "a calculated one from the Alexandria database"}, "values": {"neel_temperature_K": null, "mean_field_temperature_K": 884, "curie_weiss_temperature_K": -738, "model_keeps_the_order": true, "magnon_bandwidth_meV": 390, "fastest_magnon_speed_km_per_s": 220, "mean_spins_with_what_they_induce_μB": {"Ru": 1.27}, "chief_couplings": [{"pair": "Ru–Ru", "distance_Å": 3.63, "neighbours": 2, "spins": "opposed", "J_meV": -102.9}, {"pair": "Ru–Ru", "distance_Å": 5.88, "neighbours": 2, "spins": "opposed", "J_meV": -0.7}, {"pair": "Ru–Ru", "distance_Å": 5.88, "neighbours": 2, "spins": "opposed", "J_meV": 0.0}, {"pair": "Ru–Ru", "distance_Å": 7.26, "neighbours": 2, "spins": "parallel", "J_meV": 9.5}]}, "ground_state": {"method": "r²SCAN", "program": "dft", "energy_above_hull_meV_per_atom": 56, "magnetic_order": "antiferromagnetic"}, "notes_on_the_results": {"notes": ["In this calculation it is an insulator.", "All of one atom's couplings add up to: Ru +228 meV. In such a sum each counts as positive where it favours this order. The model fades them out between 7 and 14 Å, and each sum is of the faded ones, though the chief couplings are given whole. In the model, parallel spins lie 210 meV per spin above this order, with the structure held.", "This order isn't quite stable in the model, but cooling it in UppASD finds nothing that is lower by a thousandth of its energy.", "In a classical Monte Carlo (UppASD) it orders at 116 K, against 884 K in mean field. Its couplings of over a twentieth of the strongest join the spins only into chains. The Monte Carlo's figure then rests on what little holds the order together, and on the shape of the sample that was simulated, so it isn't given as a value. Whether and where the real crystal orders would also depend on quantum fluctuations and on the anisotropy, which is left out.", "The magnons are from linear spin-wave theory without anisotropy. The long waves' speed in the slowest direction couldn't be settled.", "The remaining notes are on the crystal's structure and ground state.", "Without a U, the gap in r²SCAN of a compound with moments on an open d shell can be several times too narrow.", "The ground state leaves out spin–orbit coupling, which is strong on Ru, and can change or remove the moments, and with them the order and any gap."]}, "run_times": {"this_property": ["r²SCAN single point (32 atoms, 40 k-points, spin-polarised, light settings): 14 s on 16 vCPUs (AMD EPYC).", "r²SCAN single point with exchange couplings (32 atoms, 90 k-points, spin-polarised): 21 min on 16 vCPUs (AMD EPYC).", "UppASD, classical Heisenberg Monte Carlo temperature scan with the model's ground state and spin waves (4 spins and 212 couplings per cell, supercells of some thousands of spins): 27 s on 16 vCPUs (AMD EPYC).", "Together these used 5.8 vCPU-hours."]}}